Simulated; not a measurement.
{"formula": "Y2MoO6", "space_group": "C2/c", "property": "Seebeck coefficient against doping and temperature", "of": {"carriers": "holes"}, "method": {"name": "Boltzmann equation at a constant relaxation time, on HSE06's bands with spin–orbit coupling, as our own script fitted them to its levels and r²SCAN's", "program": "The DFT code and BoltzTraP2 26.3.1", "known_error": "In our only tests with gaps over 1 eV in r²SCAN, on three oxides and TiCoSb, whose gaps reach 2.2 eV, it fell short of all 14 measured coefficients, typically by a third. Our checks add no k-points between the lines that a note describes, so a value can occasionally be off by several times what they show, above all where many bands cross near an edge, as in a supercell."}, "notes": ["Each mass is that of one parabolic band with as many holes and the same conductivity or Seebeck coefficient.", "While one sign of carrier conducts, the coefficient depends on how the relaxation time changes with energy, and not on its length. The second set of values has scattering in proportion to the density of states, which in doped crystals missed measurements by more, nearly always falling short, and sometimes had the wrong sign.", "The highest power factor is sought among the dopings of 10¹⁷ to 10²¹ per cm³ that give the coefficient the carriers' own sign, and leave the Fermi level within 0.5 eV of the gap.", "Doping only moves the Fermi level in the static crystal's bands, which is crude at 10²¹ per cm³. Phonon drag and polarons are left out, and whether the crystal can be so doped or so heated isn't calculated.", "The remaining notes are on the crystal's structure and ground state.", "The gap in r²SCAN is typically 20 to 30% too narrow, by our tests."], "caution": "Some of these results are doubtful; see the notes after them.", "structure": {"cell": {"a": 16.382, "b": 11.033, "c": 5.353, "beta": 108.42}, "sites": [["Y", "4e", 0, 0.1076, 0.25], ["Y", "4e", 0, 0.6359, 0.25], ["Y", "8f", 0.1679, 0.1162, 0.8788], ["Mo", "8f", 0.1544, 0.3594, 0.4398], ["O", "8f", 0.0722, 0.2356, 0.5835], ["O", "8f", 0.08, 0.4683, 0.4872], ["O", "8f", 0.0917, 0.0187, 0.0784], ["O", "8f", 0.1061, 0.2799, 0.1339], ["O", "8f", 0.2279, 0.2963, 0.7411], ["O", "8f", 0.2354, 0.448, 0.3642]], "relaxed_in": "r²SCAN", "starting_structure": "a measured one from the Crystallography Open Database"}, "values": {"net_doping_per_cm3": [1e+18, 1e+19, 1e+20, 1e+21], "seebeck_coefficient_microvolt_per_K": {"300 K": [655, 456, 254, 37], "600 K": [684, 485, 285, 72], "900 K": [705, 506, 307, 102]}, "seebeck_coefficient_with_scattering_by_density_of_states_microvolt_per_K": {"300 K": [690, 492, 290, 58], "600 K": [712, 513, 312, 83], "900 K": [719, 520, 320, 96]}, "seebeck_coefficient_by_axis_microvolt_per_K": {"best conducting": {"300 K": [655, 456, 255, 37], "600 K": [684, 485, 285, 72], "900 K": [705, 506, 306, 101]}, "second": {"300 K": [null, null, null, null], "600 K": [null, null, null, null], "900 K": [null, null, null, null]}, "third": {"300 K": [null, null, null, null], "600 K": [null, null, null, null], "900 K": [null, null, null, null]}}, "conductivity_over_relaxation_time_1e18_per_ohm_m_s": {"300 K": [0.013, 0.13, 1.3, 11], "600 K": [0.012, 0.12, 1.2, 11], "900 K": [0.011, 0.11, 1.1, 10]}, "conductivity_over_relaxation_time_by_axis_1e18_per_ohm_m_s": {"best conducting": {"300 K": [0.037, 0.37, 3.7, 34], "600 K": [0.035, 0.35, 3.5, 32], "900 K": [0.033, 0.33, 3.3, 30]}, "second": {"300 K": [null, null, null, null], "600 K": [null, null, null, null], "900 K": [null, null, null, null]}, "third": {"300 K": [null, null, null, null], "600 K": [null, null, null, null], "900 K": [null, null, null, null]}}, "fermi_level_below_the_valence_band_top_eV": {"300 K": [-0.15, -0.09, -0.03, 0.11], "600 K": [-0.33, -0.21, -0.08, 0.11], "900 K": [-0.51, -0.33, -0.15, 0.1]}, "conductivity_mass_in_electron_masses": {"300 K": [2.2, 2.2, 2.2, 2.5], "600 K": [2.4, 2.4, 2.4, 2.6], "900 K": [2.5, 2.5, 2.5, 2.8]}, "seebeck_mass_in_electron_masses": {"300 K": [3.5, 3.5, 3.3, 1.2], "600 K": [2.2, 2.2, 2.1, 1.2], "900 K": [1.7, 1.7, 1.7, 1.2]}, "highest_power_factor_over_relaxation_time_1e10_W_per_m_K2_s": {"300 K": 9.2, "600 K": 12, "900 K": 15}, "doping_at_that_power_factor_per_cm3": {"300 K": 2e+20, "600 K": 3e+20, "900 K": 4e+20}, "seebeck_coefficient_at_that_power_factor_microvolt_per_K": {"300 K": 185, "600 K": 188, "900 K": 187}, "gap_of_these_bands_eV": 3.42}, "ground_state": {"method": "r²SCAN", "program": "dft", "energy_above_hull_meV_per_atom": 0, "magnetic_order": "none"}, "notes_on_the_results": {"notes": ["The bands are r²SCAN's, corrected by a fit to HSE06's own levels at 34 k-points. Near the edges the fit misses a point that is left out of it by about 3 meV, on average.", "The bands have a gap of 3.42 eV, against a gap of 2.39 eV in r²SCAN with spin–orbit coupling.", "Within 0.3 eV of their top, the valence bands have maxima at Γ (one valley).", "The sums count the calculated bands' states within 1.2 eV of the band edges, with BoltzTraP2's limit on the Fermi function's argument (fd._FD_XMAX) set to 60. For the second set, our script finds the mean squared velocity at each energy in bins of 0.005 meV, on up to eight randomly shifted k-meshes.", "BoltzTraP2 interpolated the bands from 1,096 k-points that symmetry leaves distinct, and misses further points near the edges by about 3 meV. The crystal's lattice planes lie up to 9.0 Å apart, so each k-point near a band edge was put on a line of 16 across the zone, at right angles to those planes. As a check, the sums were repeated with lines of half as many, with other random shifts. That changes the given tables of Seebeck coefficients and conductivities by 5% or less, with a coefficient's size taken as at least 86 μV/K and at most 500. Any that it changes by over 5%, or doesn't give, is null, as is an axis's coefficient wherever its conductivity is. So is any mass or power factor that rests on one, or itself changes by over 10%, or whose best doping isn't settled. The values along an axis are null wherever it conducts under 2% as well as the best, since the fit's errors of a few meV can exceed the bands' own dispersion along it.", "The values without an axis are for grains of all orientations side by side. In so low a symmetry the axes are the conductivity's principal ones, which are found anew at each doping and temperature. It can conduct under 5% as well along the second and along the third as it does at best, so the coefficient there is of little use."]}, "run_times": {"this_property": ["r²SCAN+SOC single point with band energies, 24 runs (36 atoms, 24 k-points): from 24 s (bands at 4 k-points) to 7.8 min (bands at 54 k-points) on 16 vCPUs, summing to 70 min.", "Gaussian-process model of a hybrid's correction to the bands, 3 runs: 1 to 2 s each on 4 vCPUs (Intel Xeon), summing to 4 s.", "HSE06+SOC single point with band energies, 5 runs (36 atoms, 9 k-points, bands at 6 k-points, light settings): 2.0 to 2.4 min each on 32 vCPUs (AMD EPYC), summing to 11 min.", "BoltzTraP2, band interpolation and Boltzmann transport, 2 runs (36 atoms, 21 bands): 22 s (536 irreducible k-points) and 29 s (1,096 irreducible k-points) on 4 vCPUs (AMD EPYC).", "BoltzTraP2, band interpolation and search for valleys (36 atoms, 21 bands, 86 irreducible k-points): 3 s on 4 vCPUs (AMD EPYC).", "Together these used 25 vCPU-hours."]}}